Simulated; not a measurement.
{"formula": "TaON", "space_group": "P2_1/c", "property": "a calculation that gave no result", "of": {"calculation": "a search for hops in a learned potential", "settings": {"ion": "O", "by": "interstitial"}}, "method": {"name": "a search for hops in a learned potential, for the crystal as relaxed in r²SCAN", "program": "UPET 0.3.1, and our DFT code"}, "notes": ["The remaining notes are on the crystal's structure and ground state.", "The gap in r²SCAN is typically 20 to 30% too narrow, by our tests."], "caution": "The crystal's structure or ground state is in some doubt; see the notes after the results.", "structure": {"cell": {"a": 4.971, "b": 5.035, "c": 5.186, "beta": 99.63}, "sites": [["Ta", "4e", 0.2069, 0.0453, 0.2839], ["O", "4e", 0.4378, 0.1742, 0.653], ["N", "4e", 0.0558, 0.744, 0.5211]], "relaxed_in": "r²SCAN", "starting_structure": "a measured one from the Crystallography Open Database"}, "ground_state": {"method": "r²SCAN", "program": "our DFT code", "energy_above_hull_meV_per_atom": 0, "magnetic_order": "none"}, "notes_on_the_results": {"notes": ["No barrier is given for interstitial O, since the search in the learned potential failed to reach the saddle of a hop that may decide the barrier, and a second search, in PET-OMat, gave no sound path either. So DFT had no sound path to calculate. The search ran in the learned potential PET-MAD, in a supercell of 72 atoms that repeats every 9.3 Å, with the crystal's lattice held. The interstitial and its saddles were then relaxed again in a cell of 288 atoms (14.5 Å), whose energies are given. The potential has no notion of charge. The interstitial can rest in several forms. Form A is at (0.22, 0.78, 0.01), with 1 N at 1.42 Å and 2 Ta at 2.00 to 2.11 Å. Form B, which is 0.25 eV higher, is at (0.12, 0.37, 0.40), with 1 N at 1.49 Å and 3 Ta at 2.00 to 2.07 Å. Form C, which is 0.20 eV higher, is at (0.76, 0.07, 0.07), with 1 N at 1.41 Å and 2 Ta at 2.04 to 2.30 Å. Form D, which is 0.46 eV higher, is at (0.18, 0.60, 0.11), with 1 N at 1.41 Å and 2 Ta at 2.03 to 2.10 Å. Energies are counted from the interstitial's lowest form. The interstitial's lowest hops are one from form A to form C, of 0.84 Å, with its saddle at 0.26 eV; one from form A to form D, of 1.09 Å, at 0.55 eV; one from form C to form B, of 1.18 Å, at 0.98 eV; one from form B to form B, of 2.85 Å along ⟨012⟩, at 1.26 eV; one from form C to form C, of 2.66 Å, at 1.37 eV. Of 40 candidate hops, 7 were followed to a saddle. As the potential relaxes them, without DFT, the hops that it followed to a saddle cross the crystal along c at 1.26 eV, which is at best an upper limit. That figure doesn't count as a value. Halfway along, and roughly relaxed by the potential in the smaller cell, 2 hops whose saddles weren't reached lie at 0.33 eV and 0.51 eV. The search broke down there, so that is no result. Their bands had their highest images at 36.97 eV and 71.93 eV when given up, which is no result either. The search was then repeated with PET-OMat as the potential. As the potential relaxes them, without DFT, the hops that it followed to a saddle cross the crystal along c at 0.26 eV, which is at best an upper limit. That figure doesn't count as a value. Halfway along, and roughly relaxed by the potential in the smaller cell, 2 hops whose saddles weren't reached lie at 0.21 eV and 0.28 eV. The search broke down there, so that is no result. Their bands had their highest images at 32.50 eV and 23.16 eV when given up, which is no result either. Every barrier, place, length and energy here, but the perfect crystal's, comes from structures that the learned potential relaxed and DFT didn't. Fixed settings of the search for hops, unless a run says otherwise: BFGS relaxes the defect's forms to 0.015 eV/Å or for 150 steps, whichever comes first. A band starts with 5 to 9 images between its ends, and has springs of 1 eV/Å² and the improved tangent. FIRE moves it to 0.3 eV/Å or for 25 steps, and then, with its top image climbing and looser limits for the others, to 0.04 eV/Å or for 80 steps. A band that passes a resting place is split there. A top image that hasn't settled is then moved on its own, by BFGS. A hop is given up if its ends relax to other places, if over 0.12 eV/Å is left on its top image, or if an atom jumps over 2.2 Å between images. In a larger cell BFGS relaxes each form and saddle to 0.01 eV/Å or for 110 steps, with a saddle kept from moving along its band. Any band still running 120 minutes into the search is stopped, and so is any relaxation at 180 minutes. Within one search, any second potential only recalculates the energies, with no atom moved, and its figures aren't given here.", "The remaining notes are on the crystal's structure and ground state.", "Only estimates put some other structures of this formula higher, so one may still be lower. They rest partly on a stored DFT result in ABINIT's r²SCAN, shifted by a fit to the scale of our DFT code's r²SCAN, and partly on a structure that a learned potential relaxed, and DFT didn't."]}, "run_times": {"this_calculation": ["The learned potential PET-MAD, relaxations and nudged elastic bands for an interstitial's hops (73 atoms, at least 7 paths, minima and saddles relaxed again with 289 atoms): 63 min on 16 vCPUs (Intel Xeon).", "The learned potential PET-OMat, relaxations and nudged elastic bands for an interstitial's hops (73 atoms, at least 15 paths, minima and saddles relaxed again with 289 atoms): 77 min on 16 vCPUs (AMD EPYC).", "Together these used 37 vCPU-hours."]}}